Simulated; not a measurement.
{"material": "amorphous Si₀.₈Ta₀.₂O₁.₂₈N₀.₅₅ on GaN", "family": "amorphous insulators on GaN and silicon carbide", "design": {"channel": "GaN", "host": "Si", "guest": "Ta", "share": 0.2, "nitrogen": 0.3}, "what": "one cell of amorphous Si₀.₈Ta₀.₂O₁.₂₈N₀.₅₅", "formula": "Ta8N22O51Si32", "method": "Quenched from the melt with the learned potential PET-MAD, which also gave the vibrations, and relaxed with its cell in r²SCAN (our DFT code). The gap with vibrations is from one snapshot, so its difference from the gap at rest is noisy. A gap is at Γ. It passes over one filled level for every 20 anions, and up to as many empty ones that are spread over fewer than ten atoms. The optical permittivity is from r²SCAN in VASP.", "check_against_measurements": {"summary": "Barriers for holes were compared with 18 photoemission values from three groups, mostly of simple oxides on GaN. A change of insulator within one group's values was 0.63 eV off, against 1.03 eV for predicting no change, but among the metal oxides alone it was hardly better than predicting no change. Barriers for electrons failed the same check (1.6 eV off, no better than no change), and oxynitrides, the interface's own dipole and the other properties are unchecked.", "properties": {"barrier for holes": {"bar": "missed, with an error in a change of 0.63 eV, where 0.5 was allowed and predicting no change gives 1.03", "least_change_taken_as_resolved": "0.65 eV"}}, "failed": {"barrier for electrons": "an error in a change of 1.63 eV, against a bar of 0.50 and 1.60 for predicting no change"}}, "known_limit": "Against 12 measured cases on GaN and SiC, ten of this method's conduction edges were within about 0.8 eV, as often high as low. MgO's was about 3 eV too low, and that of an oxide of Al and Ti 1.5 eV too high. So a change in the barrier for electrons between insulators was no better than predicting none.", "caveats": ["By our own rule, a cell is partly crystallised if its cations' strongest Bragg peak is over half a perfect crystal's. Glassy ones have 0.15 to 0.4 of it, and some lie between.", "The hybrid's gaps of these glasses can miss those of real films by about 2 eV either way. Silica's is 9.9 eV against a measured 8.9 (Afanas'ev and Stesmans, 2000), and MgO's barriers on GaN are 2.3 eV for holes and 0.1 for electrons, against a measured 1.2 and 2.8 (Supardan and colleagues, 2019)."], "quench_ps": 13.8, "partly_crystallised": false, "density_g_cm3": 3.607, "optical_permittivity_zz": 2.947, "gap_ev": {"r2scan": 3.597, "hse06": 4.529, "dielectric_dependent_pbe0": 6.048, "dielectric_dependent_pbe0_with_vibrations": 6.055}, "cations": {"Si": {"anions_around": 4.031, "median_bond_angstrom": 1.658}, "Ta": {"anions_around": 5.375, "median_bond_angstrom": 1.949}}, "largest_force_left_ev_angstrom": 0.054, "structure_from_learned_potential": {"lattice_angstrom": [[11.796, 0.0, 0.0], [0.0, 11.796, 0.0], [0.0, 0.0, 11.796]], "sites_fractional": [["O", 0.7121, 0.7822, 0.2857], ["O", 0.8563, 0.1541, 0.7582], ["O", 0.2054, 0.0037, 0.695], ["N", 0.161, 0.4581, 0.4616], ["Si", 0.0219, 0.8368, 0.838], ["Si", 0.3339, 0.0695, 0.4786], ["Si", 0.2726, 0.0457, 0.8037], ["Si", 0.7751, 0.4707, 0.2726], ["N", 0.4045, 0.507, 0.4124], ["O", 0.707, 0.7794, 0.7997], ["N", 0.9521, 0.191, 0.9596], ["Si", 0.2937, 0.8015, 0.7829], ["O", 0.0788, 0.8608, 0.5644], ["N", 0.5629, 0.361, 0.0298], ["O", 0.5923, 0.1425, 0.1161], ["Ta", 0.6612, 0.689, 0.9282], ["Si", 0.0872, 0.4431, 0.7851], ["O", 0.5533, 0.3354, 0.4695], ["O", 0.3196, 0.1493, 0.1947], ["Si", 0.7246, 0.6999, 0.3939], ["O", 0.7246, 0.196, 0.9438], ["Si", 0.1209, 0.9905, 0.5887], ["O", 0.2775, 0.5847, 0.0665], ["Si", 0.5856, 0.3331, 0.6012], ["O", 0.5711, 0.5998, 0.8041], ["N", 0.1481, 0.7891, 0.7663], ["Si", 0.9833, 0.4895, 0.1596], ["O", 0.4958, 0.9264, 0.1967], ["O", 0.5279, 0.4517, 0.2396], ["O", 0.5128, 0.7952, 0.9202], ["O", 0.1898, 0.1069, 0.8914], ["N", 0.1247, 0.2198, 0.0806], ["O", 0.8167, 0.5714, 0.6809], ["Si", 0.4939, 0.1431, 0.7701], ["O", 0.6002, 0.6586, 0.4424], ["N", 0.5339, 0.5955, 0.0372], ["N", 0.96, 0.4118, 0.0395], ["O", 0.2637, 0.6245, 0.2852], ["O", 0.0124, 0.0669, 0.6211], ["Si", 0.9853, 0.7529, 0.0958], ["Si", 0.3934, 0.163, 0.3104], ["Si", 0.4742, 0.9248, 0.8916], ["O", 0.5138, 0.4307, 0.6618], ["Ta", 0.0711, 0.0762, 0.9859], ["O", 0.5221, 0.9965, 0.9949], ["O", 0.1411, 0.9568, 0.07], ["O", 0.0041, 0.7778, 0.9576], ["O", 0.7849, 0.7577, 0.5033], ["Si", 0.5835, 0.4813, 0.1142], ["O", 0.5021, 0.2418, 0.2873], ["Si", 0.4003, 0.9054, 0.2943], ["Si", 0.5796, 0.0024, 0.1193], ["Ta", 0.3916, 0.6738, 0.9949], ["N", 0.8194, 0.9578, 0.6648], ["N", 0.8053, 0.6054, 0.9063], ["O", 0.4162, 0.7926, 0.3737], ["O", 0.0734, 0.6356, 0.582], ["Si", 0.4781, 0.9291, 0.6511], ["Si", 0.5674, 0.353, 0.3331], ["O", 0.8294, 0.3522, 0.8315], ["Ta", 0.2624, 0.4698, 0.3452], ["Si", 0.888, 0.633, 0.7863], ["O", 0.5583, 0.2154, 0.6734], ["Si", 0.191, 0.6216, 0.1695], ["N", 0.3437, 0.6717, 0.837], ["N", 0.9038, 0.8428, 0.1611], ["O", 0.7184, 0.4981, 0.1475], ["Ta", 0.4447, 0.6514, 0.4551], ["O", 0.3774, 0.8348, 0.673], ["N", 0.9466, 0.6117, 0.0923], ["N", 0.9934, 0.5452, 0.838], ["Si", 0.065, 0.7529, 0.6498], ["Si", 0.2146, 0.8562, 0.1299], ["O", 0.3571, 0.1498, 0.7695], ["O", 0.7247, 0.3523, 0.6064], ["Si", 0.9228, 0.5375, 0.9692], ["O", 0.7048, 0.9592, 0.1453], ["N", 0.1181, 0.3457, 0.875], ["O", 0.3265, 0.8049, 0.0615], ["O", 0.3362, 0.2969, 0.0283], ["Si", 0.8421, 0.22, 0.8769], ["Si", 0.2543, 0.2552, 0.1329], ["Ta", 0.8482, 0.4153, 0.6867], ["Si", 0.7668, 0.8354, 0.1667], ["Si", 0.9221, 0.0369, 0.7244], ["Si", 0.1111, 0.4999, 0.584], ["N", 0.5255, 0.9998, 0.7742], ["N", 0.9935, 0.9793, 0.8437], ["N", 0.1248, 0.7448, 0.1451], ["O", 0.5886, 0.8685, 0.5986], ["Si", 0.0456, 0.3055, 0.9875], ["O", 0.9079, 0.4389, 0.2616], ["N", 0.938, 0.76, 0.7332], ["Si", 0.6109, 0.2255, 0.0096], ["N", 0.3292, 0.924, 0.8636], ["N", 0.4102, 0.0285, 0.3641], ["O", 0.4036, 0.4305, 0.8611], ["O", 0.2645, 0.3491, 0.2343], ["Si", 0.4389, 0.3393, 0.9531], ["O", 0.7057, 0.3621, 0.3216], ["O", 0.7775, 0.5789, 0.3561], ["O", 0.4106, 0.6317, 0.61], ["O", 0.7069, 0.762, 0.0597], ["Ta", 0.7439, 0.8291, 0.6473], ["O", 0.1911, 0.4925, 0.7018], ["O", 0.2721, 0.8992, 0.245], ["Ta", 0.4392, 0.5488, 0.7481], ["O", 0.3328, 0.2025, 0.4328], ["O", 0.1134, 0.5092, 0.2022], ["O", 0.2024, 0.0295, 0.4857], ["O", 0.5099, 0.2152, 0.8991], ["O", 0.415, 0.0314, 0.5831], ["N", 0.0043, 0.4159, 0.6474]]}, "structure_after_r2scan": {"lattice_angstrom": [[11.523, -0.084, -0.124], [-0.084, 11.727, 0.305], [-0.124, 0.305, 11.834]], "sites_fractional": [["O", 0.7265, 0.7987, 0.2751], ["O", 0.8518, 0.1596, 0.7551], ["O", 0.1986, 0.0037, 0.6916], ["N", 0.1761, 0.4568, 0.4739], ["Si", 0.0201, 0.8328, 0.8326], ["Si", 0.3309, 0.0808, 0.4778], ["Si", 0.2605, 0.0435, 0.8041], ["Si", 0.7722, 0.4838, 0.2804], ["N", 0.4272, 0.4637, 0.4097], ["O", 0.7066, 0.7854, 0.7991], ["N", 0.9436, 0.1845, 0.9642], ["Si", 0.2897, 0.8009, 0.7806], ["O", 0.0647, 0.8704, 0.5585], ["N", 0.5661, 0.3607, 0.0261], ["O", 0.5929, 0.1414, 0.1221], ["Ta", 0.6644, 0.6875, 0.9259], ["Si", 0.0924, 0.4446, 0.7903], ["O", 0.5482, 0.3008, 0.4793], ["O", 0.333, 0.1452, 0.1876], ["Si", 0.7255, 0.7092, 0.3829], ["O", 0.7121, 0.1849, 0.9365], ["Si", 0.1117, 0.9992, 0.5842], ["O", 0.2837, 0.5792, 0.0817], ["Si", 0.5825, 0.3297, 0.6039], ["O", 0.5674, 0.6095, 0.7877], ["N", 0.1428, 0.7889, 0.7581], ["Si", 0.9884, 0.4839, 0.1714], ["O", 0.5152, 0.93, 0.2178], ["O", 0.5126, 0.4658, 0.2241], ["O", 0.5126, 0.7947, 0.9222], ["O", 0.1737, 0.102, 0.886], ["N", 0.1222, 0.1995, 0.0798], ["O", 0.813, 0.5632, 0.6855], ["Si", 0.4874, 0.144, 0.7814], ["O", 0.5938, 0.6532, 0.4088], ["N", 0.5381, 0.591, 0.0205], ["N", 0.9725, 0.4085, 0.0512], ["O", 0.2927, 0.6045, 0.3039], ["O", 0.007, 0.0797, 0.618], ["Si", 0.0002, 0.7499, 0.0937], ["Si", 0.4012, 0.1694, 0.3058], ["Si", 0.4667, 0.9242, 0.8986], ["O", 0.5143, 0.4359, 0.6525], ["Ta", 0.0607, 0.0609, 0.9881], ["O", 0.5018, 0.9942, 0.0063], ["O", 0.1549, 0.9477, 0.063], ["O", 0.026, 0.7689, 0.9551], ["O", 0.7705, 0.7612, 0.5], ["Si", 0.5839, 0.479, 0.1096], ["O", 0.5006, 0.2625, 0.2836], ["Si", 0.4092, 0.9134, 0.3052], ["Si", 0.5818, 0.0019, 0.1199], ["Ta", 0.3915, 0.6699, 0.9909], ["N", 0.8142, 0.9645, 0.6546], ["N", 0.8085, 0.6008, 0.9092], ["O", 0.4159, 0.7946, 0.3818], ["O", 0.0769, 0.6413, 0.5759], ["Si", 0.4757, 0.9385, 0.6561], ["Si", 0.5396, 0.3785, 0.3509], ["O", 0.8267, 0.3517, 0.8375], ["Ta", 0.2699, 0.4322, 0.3562], ["Si", 0.8871, 0.6263, 0.787], ["O", 0.5612, 0.2219, 0.6949], ["Si", 0.2066, 0.6153, 0.1884], ["N", 0.3392, 0.6688, 0.8349], ["N", 0.9201, 0.8538, 0.136], ["O", 0.7201, 0.4982, 0.1495], ["Ta", 0.4353, 0.6337, 0.4264], ["O", 0.3768, 0.8372, 0.6746], ["N", 0.9557, 0.6088, 0.0971], ["N", 0.9999, 0.5453, 0.8434], ["Si", 0.0583, 0.7562, 0.6429], ["Si", 0.2303, 0.8521, 0.1335], ["O", 0.348, 0.1502, 0.7724], ["O", 0.7251, 0.3535, 0.6044], ["Si", 0.9325, 0.5355, 0.9754], ["O", 0.7124, 0.9604, 0.1162], ["N", 0.1167, 0.3406, 0.8798], ["O", 0.3416, 0.7988, 0.0704], ["O", 0.3289, 0.3093, 0.0295], ["Si", 0.8343, 0.2145, 0.8764], ["Si", 0.2521, 0.2454, 0.1294], ["Ta", 0.849, 0.4084, 0.6888], ["Si", 0.7791, 0.8406, 0.15], ["Si", 0.9155, 0.0422, 0.7199], ["Si", 0.118, 0.5054, 0.5885], ["N", 0.5223, 0.0017, 0.7826], ["N", 0.9824, 0.9733, 0.84], ["N", 0.1384, 0.7398, 0.1612], ["O", 0.5844, 0.881, 0.5999], ["Si", 0.0428, 0.2961, 0.9919], ["O", 0.9033, 0.4349, 0.2703], ["N", 0.9301, 0.7572, 0.7274], ["Si", 0.6079, 0.2243, 0.0115], ["N", 0.3197, 0.9189, 0.8645], ["N", 0.4139, 0.0363, 0.3724], ["O", 0.4051, 0.4306, 0.8512], ["O", 0.2444, 0.3323, 0.2324], ["Si", 0.4357, 0.3412, 0.952], ["O", 0.6824, 0.4045, 0.3514], ["O", 0.797, 0.5999, 0.3462], ["O", 0.4038, 0.6274, 0.5803], ["O", 0.7171, 0.7564, 0.0552], ["Ta", 0.7405, 0.8324, 0.6438], ["O", 0.2005, 0.4997, 0.7076], ["O", 0.2831, 0.9076, 0.2435], ["Ta", 0.4354, 0.5501, 0.7338], ["O", 0.3267, 0.2134, 0.4184], ["O", 0.1185, 0.5092, 0.2289], ["O", 0.1956, 0.0416, 0.4823], ["O", 0.4967, 0.2125, 0.9092], ["O", 0.4101, 0.0454, 0.5886], ["N", 0.01, 0.4208, 0.6534]]}, "run_times": ["r²SCAN and HSE06 on the channel's crystal in our DFT code (4 atoms): 11 s on 16 vCPUs (Intel Xeon).", "melt, quench and vibrations of the glass with PET-MAD, 6 runs (113 atoms): 2,374 to 2,473 s each on 4 vCPUs (AMD EPYC).", "r²SCAN relaxation of the glass in our DFT code, 6 runs (113 atoms): 120 to 765 s each on 16 vCPUs (AMD EPYC, Intel Xeon).", "levels of the glass in our DFT code, once with HSE06 and twice with dielectric-dependent PBE0, 6 runs (113 atoms): 198 to 462 s each on 16 vCPUs (AMD EPYC, Intel Xeon).", "melt and quench of the insulator on the channel with PET-MAD, 10 runs (303 atoms): 1,534 to 1,923 s each on 16 vCPUs (AMD EPYC, Intel Xeon).", "r²SCAN relaxation of the stack in our DFT code, 10 runs (393 atoms): 356 to 1,031 s each on 16 vCPUs (AMD EPYC, Intel Xeon)."]}